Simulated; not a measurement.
{"material": "amorphous Si₈₀Y₁₅Ti₅ oxynitride with 38% N", "family": "silicate, aluminate and oxynitride glasses", "design": {"Al": 0, "Mg": 0, "Sr": 0, "La": 0, "Y": 15, "Sc": 0, "Ta": 0, "Ti": 5, "nitrogen": 38}, "nominal_atomic_percent": {"Si": 30.56, "Y": 5.73, "Ti": 1.91, "O": 38.31, "N": 23.48}, "method": "A learned potential (a NEP fitted to r²SCAN) cooled 16 melts of about 401 atoms from 4124 K at 7 K/ps in LAMMPS. Anions were kept from pairing in the melts, and any percentage of N in the name is of the anions. The densities and neighbours are the potential's, at 300 K, over the 16 that stayed amorphous. The mean coordination counts the anions around a cation, which lie within 2.1 Å of Si, 2.55 Å of Ti and 3 Å of Y, or 0.1 Å more for nitrogen. The neighbours are counted in the same way. The rest are means over small cells, which the potential quenched faster. r²SCAN in the DFT code relaxed the atoms without spin, in a cell whose volume the potential had set, and HSE06 was run on the result. A gap lies between a cell's highest filled and lowest empty levels at Γ, so tail and defect states count. The formation energy is from the elements' crystals and O₂ and N₂ molecules, with no correction. The quench is many orders of magnitude faster than any real melt's, and the glass has no hydrogen or pores, so a deposited film may be denser or lighter. This composition may crystallise, unmix or lose nitrogen when it is really melted.", "check_against_measurements": {"summary": "This method's density was compared with 56 measurements on bulk silicate, aluminate and oxynitride glasses, of which 23 were new after the potential's last refit. It was 4% low on average and 11% low at worst, in the only glass with Ta, and a change between two glasses was off by 3.7% (root mean square). Only one glass had Ti, and every one with nitrogen also had Mg, Sr, Sc, Y or La. The number density is the same quantity over the known mean mass, so it has the same errors. No deposited film was compared, and nor was any gap, formation energy or coordination number.", "properties": {"density": {"bar": "met", "least_change_taken_as_resolved": "8%"}, "number density": {"bar": "met", "least_change_taken_as_resolved": "8%"}}}, "density_g_per_cm3": {"mean": 3.108, "standard_error": 0.006}, "atoms_per_nm3": {"mean": 77.973, "standard_error": 0.156}, "mean_coordination": {"mean": 4.389, "standard_error": 0.006}, "formation_energy_ev_per_atom": {"mean": -2.276, "standard_error": 0.005}, "r2scan_gap_ev": {"mean": 2.643, "standard_error": 0.208}, "hse06_gap_ev": {"mean": 3.823, "standard_error": 0.202}, "each_glass_density_g_per_cm3": [3.089, 3.103, 3.088, 3.115, 3.097, 3.127, 3.136, 3.142, 3.119, 3.074, 3.087, 3.137, 3.07, 3.11, 3.1, 3.138], "neighbours": {"Si": {"O": {"number": 2.098, "distance_angstrom": 1.647}, "N": {"number": 1.908, "distance_angstrom": 1.73}}, "Ti": {"O": {"number": 2.472, "distance_angstrom": 1.963}, "N": {"number": 2.252, "distance_angstrom": 2.0}}, "Y": {"O": {"number": 4.308, "distance_angstrom": 2.392}, "N": {"number": 2.014, "distance_angstrom": 2.48}}}, "small_cells": {"asked": 6, "relaxed": 6, "with_hse06": 6, "whose_relaxation_ended_early": 0, "with_crystalline_order": 0}, "run_times": ["a learned potential's quench at 7 K/ps in LAMMPS, 4 melts to a run, 4 runs (398 to 403 atoms): 3,973 to 6,467 s each on 4 vCPUs (AMD EPYC).", "a learned potential's quench of 6 small cells in LAMMPS (81 atoms): 376 s on 4 vCPUs (AMD EPYC).", "r²SCAN relaxation, 6 runs (76 to 81 atoms): 21 to 62 s each on 16 vCPUs (AMD EPYC, Intel Xeon).", "r²SCAN single point, 6 runs (76 to 81 atoms): 6 to 11 s each on 16 vCPUs (AMD EPYC, Intel Xeon).", "HSE06 single point, 6 runs (76 to 81 atoms): 12 to 38 s each on 16 vCPUs (AMD EPYC, Intel Xeon)."]}